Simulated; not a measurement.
{"formula": "Y2Ni3RuSi4", "space_group": "P-4m2", "property": "Bader charges", "method": {"name": "r²SCAN, with Bader's analysis of the density", "program": "our DFT code", "known_error": "In our tests on over 100 crystals, our DFT code's and VASP's mean charges of an element differed by 0.01 e in the median, and by about 0.3 e at most, in perchlorates, where our DFT code's match a calculation with all the electrons."}, "notes": ["Sites are numbered by element in the order of the structure's list, and are given only where an element's atoms differ by 0.05 e or more.", "A Bader charge is not an oxidation state: in a salt it's usually smaller, and in an alloy it also counts how the atoms share the space.", "Our own script averages the atoms' charges, and gives any maximum of the density on a bond between two like atoms of a non-metal or metalloid to those atoms.", "Electrons between the atoms, as in an electride, count as an atom's unless the density has a maximum there."], "structure": {"cell": {"a": 3.95, "c": 9.63}, "sites": [["Y", "2g", 0, 0.5, 0.2589], ["Ni", "1a", 0, 0, 0], ["Ni", "2g", 0, 0.5, 0.6243], ["Ru", "1b", 0.5, 0.5, 0], ["Si", "1c", 0.5, 0.5, 0.5], ["Si", "1d", 0, 0, 0.5], ["Si", "2g", 0, 0.5, 0.8662]], "relaxed_in": "r²SCAN", "starting_structure": "a calculated one from the Alexandria database"}, "values": {"mean_charges_e": {"Y": 1.74, "Ni": -0.84, "Ru": -1.22, "Si": 0.07}, "charges_of_unlike_sites_e": {"Ni1": -0.43, "Ni2": -1.05}, "mean_basin_volumes_Å3": {"Y": 14.2, "Ni": 14.8, "Ru": 19.7, "Si": 14.5}}, "ground_state": {"method": "r²SCAN", "program": "our DFT code", "energy_above_hull_meV_per_atom": 0, "magnetic_order": "none"}, "run_times": {"this_property": ["Our DFT code, r²SCAN single point with Bader charges (10 atoms, 588 k-points): 57 s on 4 vCPUs (AMD EPYC)."]}}